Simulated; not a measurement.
{"material": "amorphous Si₇₁Al₂₉ oxynitride with 40% N", "family": "silicate glasses and oxynitrides", "design": {"base": "Si", "second": "Al", "second_percent": 29, "third": null, "third_percent": 0, "fourth": null, "fourth_percent": 0, "nitrogen": 40}, "nominal_atomic_percent": {"Al": 11.39, "N": 24.29, "O": 36.43, "Si": 27.89}, "method": "One cell of this glass, which learned potentials quenched from the melt and DFT then relaxed. One cell's values scatter about the glass's. Springs kept the hot anions from pairing. So fast a quench leaves more disorder than a real glass has, and the composition may really crystallise or unmix. VASP then calculated the cells in r²SCAN+rVV10 at one k-point, without spin. A cell counts as relaxed if no force is over 0.15 eV/Å. A learned potential proposes how the ions follow a strain or a field, and directions in which it slides are pinned. That can leave one cell's modulus a fifth too high. The moduli are Voigt's averages, an upper bound. Neighbours are counted within 1.32 times the cation's usual distance to its three nearest anions, and their means are over the cations. The mean bond length averages each kind of bond's median. The formation energy is from the elements' crystals and molecules, whose runs had their own cutoff and k-meshes, with no correction. The electrons' responses are plain r²SCAN's. The spectrum is of independent electrons on a finer mesh, with the empty bands raised by HSE06's shift. Tauc's line is fitted where α is 30,000 to 200,000 per cm, and no gap is given where it ends well below the cells' lowest transitions. The index is at 633 nm, from ε∞ in a finite field, with that spectrum's dispersion.", "check_against_measurements": {"summary": "Against measurements on dense films and bulk glasses of oxides and oxynitrides, this method's mean error, and its root-mean-square error in a change, were: density 1% low and 5% (45 cases); Young's modulus 18% low and 21% (29 cases); index 1% high and 3% (34 cases); dielectric constant κ 3% low and 37% (76 cases); Tauc gap 13% low and 23% (31 cases, and 1 with no value). Over amorphous materials of all sorts, they were 1% high and 2% for 50 bond lengths, and 1% high and 13% for 53 coordination numbers. No formation energy or thermal conductivity was compared.", "properties": {"density": {"bar": "met", "least_change_taken_as_resolved": "12%"}, "Young's modulus": {"bar": "missed, with an error in a change of 21% (23% among films), against a bar of 11% and 64% for predicting no change", "least_change_taken_as_resolved": "26%"}, "refractive index": {"bar": "missed, with an error in a change of 4.1% among films, against a bar of 3.5% and 19% for predicting no change", "least_change_taken_as_resolved": "7%"}, "dielectric constant κ": {"bar": "missed, with an error in a change of 37% (45% among films), against a bar of 15% and 90% for predicting no change", "least_change_taken_as_resolved": "57%"}, "Tauc gap": {"bar": "missed, with an error in a change of 23%, against a bar of 9% and 39% for predicting no change", "least_change_taken_as_resolved": "26%"}, "mean bond length": {"bar": "missed, with an error in a change of 2.7% among films, against a bar of 2% and 22% for predicting no change", "least_change_taken_as_resolved": "4%"}, "mean coordination number": {"bar": "missed, with an error in a change of 13% (15% among films), against a bar of 10% and 69% for predicting no change", "least_change_taken_as_resolved": "17%"}}}, "atoms_in_the_cell": {"Al": 11, "N": 25, "O": 37, "Si": 29}, "density_g_per_cm3": 2.873, "youngs_modulus_gpa": 153.148, "mean_coordination": 4.075, "mean_bond_length_angstrom": 1.722, "formation_energy_ev_per_atom": -2.16, "bulk_modulus_gpa": 100.931, "shear_modulus_gpa": 61.401, "failures": [], "structure_from_the_learned_potential": {"cubic_cell_side_angstrom": 10.598, "positions_angstrom": {"Al": [[0.987, 2.374, 2.528], [0.168, 7.952, 3.477], [5.762, 2.228, 0.587], [8.46, 4.417, 8.522], [2.502, 9.924, 2.94], [7.835, 1.831, 9.528], [7.0, 6.813, 1.134], [3.795, 8.913, 5.346], [1.212, 3.895, 0.085], [1.039, 10.271, 6.15], [6.198, 5.229, 6.286]], "N": [[6.139, 6.531, 10.158], [0.615, 3.604, 3.914], [2.836, 2.67, 5.289], [6.63, 8.438, 1.911], [2.588, 10.277, 4.865], [7.604, 10.289, 3.85], [9.855, 5.543, 8.873], [4.853, 2.917, 2.056], [10.116, 1.667, 1.528], [8.634, 6.154, 0.723], [7.244, 1.006, 5.935], [2.555, 1.199, 2.803], [0.712, 2.428, 9.594], [5.562, 9.283, 5.367], [3.189, 7.625, 9.202], [10.55, 4.378, 1.375], [7.129, 6.708, 5.507], [5.853, 3.485, 6.976], [5.983, 8.018, 7.814], [4.237, 1.125, 0.338], [1.774, 5.135, 9.529], [5.739, 3.666, 9.978], [8.946, 7.86, 3.613], [0.933, 3.887, 7.079], [1.314, 6.673, 7.358]], "O": [[5.189, 9.0, 10.266], [8.397, 2.201, 3.626], [8.897, 5.144, 3.698], [4.158, 10.248, 8.438], [0.726, 10.39, 0.122], [8.212, 2.713, 7.926], [6.202, 1.197, 9.278], [8.053, 3.694, 5.634], [8.051, 3.694, 1.934], [10.074, 10.574, 5.332], [8.103, 9.085, 6.269], [1.1, 1.181, 7.066], [3.507, 8.365, 6.969], [6.366, 4.189, 3.97], [3.839, 5.527, 0.369], [9.161, 0.765, 9.657], [0.916, 8.134, 5.06], [4.19, 5.076, 8.418], [3.399, 7.557, 4.287], [3.912, 5.106, 3.391], [3.957, 9.313, 2.135], [1.993, 5.485, 5.187], [4.904, 1.076, 4.317], [0.648, 6.338, 3.113], [8.525, 3.582, 10.125], [3.902, 2.289, 8.491], [9.144, 9.441, 1.581], [7.222, 5.566, 7.931], [1.178, 9.281, 7.607], [2.195, 3.025, 1.252], [5.976, 5.343, 1.722], [8.339, 7.717, 9.168], [0.006, 7.856, 10.572], [9.902, 6.21, 5.657], [1.001, 9.035, 2.315], [4.601, 5.759, 5.849], [7.371, 1.501, 0.965]], "Si": [[0.012, 9.183, 0.915], [7.945, 3.742, 3.98], [3.236, 5.931, 9.497], [8.016, 9.042, 2.77], [1.04, 2.429, 7.957], [6.161, 0.167, 4.799], [6.925, 6.994, 8.771], [4.927, 3.594, 8.402], [8.957, 4.518, 0.819], [5.398, 5.145, 0.11], [7.22, 2.575, 6.578], [0.009, 4.897, 2.997], [9.46, 6.839, 9.966], [10.472, 1.177, 10.467], [4.555, 8.651, 8.654], [3.251, 1.3, 4.502], [5.211, 9.038, 1.231], [5.199, 4.326, 2.84], [3.589, 6.027, 4.682], [8.491, 10.433, 5.398], [2.159, 8.059, 7.863], [0.79, 5.291, 8.185], [8.534, 2.033, 1.998], [6.657, 8.275, 6.207], [1.603, 3.726, 5.362], [3.484, 2.023, 1.565], [8.599, 6.621, 4.716], [4.554, 0.974, 9.266], [0.842, 6.693, 5.768]]}}, "structure_relaxed_by_dft": {"cubic_cell_side_angstrom": 10.587, "positions_angstrom": {"Al": [[0.986, 2.371, 2.529], [0.172, 7.949, 3.477], [5.763, 2.217, 0.58], [8.431, 4.406, 8.53], [2.493, 9.914, 2.941], [7.844, 1.814, 9.526], [6.998, 6.805, 1.134], [3.785, 8.908, 5.344], [1.213, 3.892, 0.089], [1.026, 10.245, 6.138], [6.199, 5.219, 6.273]], "N": [[6.132, 6.53, 10.15], [0.62, 3.599, 3.912], [2.858, 2.688, 5.283], [6.618, 8.435, 1.901], [2.576, 10.273, 4.869], [7.59, 10.288, 3.828], [9.832, 5.531, 8.87], [4.854, 2.911, 2.054], [10.116, 1.652, 1.53], [8.629, 6.145, 0.726], [7.239, 1.012, 5.917], [2.552, 1.2, 2.805], [0.721, 2.42, 9.587], [5.553, 9.277, 5.354], [3.179, 7.617, 9.191], [10.543, 4.368, 1.379], [7.12, 6.699, 5.497], [5.846, 3.481, 6.968], [5.976, 8.016, 7.799], [4.232, 1.116, 0.343], [1.762, 5.131, 9.521], [5.73, 3.666, 9.97], [8.935, 7.851, 3.599], [0.918, 3.884, 7.066], [1.314, 6.663, 7.348]], "O": [[5.162, 8.982, 10.245], [8.409, 2.194, 3.636], [8.895, 5.144, 3.694], [4.171, 10.248, 8.411], [0.751, 10.374, 0.12], [8.206, 2.708, 7.922], [6.202, 1.206, 9.284], [8.047, 3.703, 5.63], [8.047, 3.684, 1.957], [10.068, 10.561, 5.296], [8.095, 9.078, 6.248], [1.081, 1.179, 7.039], [3.497, 8.369, 6.969], [6.364, 4.191, 3.972], [3.83, 5.528, 0.378], [9.171, 0.746, 9.638], [0.907, 8.143, 5.065], [4.181, 5.074, 8.419], [3.38, 7.55, 4.298], [3.908, 5.102, 3.389], [3.938, 9.31, 2.129], [1.995, 5.477, 5.187], [4.894, 1.069, 4.303], [0.657, 6.337, 3.123], [8.515, 3.562, 10.13], [3.9, 2.29, 8.489], [9.14, 9.424, 1.562], [7.207, 5.563, 7.919], [1.165, 9.273, 7.607], [2.2, 3.027, 1.253], [5.974, 5.336, 1.722], [8.328, 7.717, 9.166], [0.023, 7.84, 10.552], [9.894, 6.204, 5.649], [1.002, 9.027, 2.313], [4.598, 5.756, 5.851], [7.373, 1.494, 0.969]], "Si": [[0.025, 9.168, 0.906], [7.947, 3.741, 3.97], [3.22, 5.927, 9.496], [8.01, 9.032, 2.757], [1.001, 2.422, 7.94], [6.154, 0.168, 4.786], [6.913, 6.994, 8.761], [4.924, 3.594, 8.396], [8.948, 4.51, 0.832], [5.387, 5.147, 0.107], [7.215, 2.575, 6.57], [0.022, 4.894, 2.995], [9.45, 6.83, 9.956], [10.475, 1.167, 10.459], [4.545, 8.643, 8.628], [3.246, 1.304, 4.504], [5.194, 9.034, 1.222], [5.197, 4.321, 2.838], [3.582, 6.016, 4.682], [8.483, 10.429, 5.376], [2.145, 8.049, 7.864], [0.779, 5.288, 8.179], [8.536, 2.012, 2.008], [6.649, 8.265, 6.189], [1.598, 3.716, 5.36], [3.485, 2.02, 1.569], [8.592, 6.619, 4.71], [4.551, 0.973, 9.26], [0.844, 6.69, 5.759]]}}, "run_times": ["melt and quench on the learned potential PET-MAD-S 1.6 (with VASP's single points, to correct its pressure), 6 runs (97 to 102 atoms): 5,363 to 13,672 s each on 4 vCPUs (AMD EPYC, Intel Xeon).", "r²SCAN+rVV10 relaxation in VASP, 6 runs (97 to 102 atoms): 176 to 433 s each on 16 vCPUs (AMD EPYC, Intel Xeon).", "r²SCAN response to a field in VASP, 4 runs (97 to 102 atoms): 531 to 743 s each on 16 vCPUs (AMD EPYC, Intel Xeon).", "r²SCAN+rVV10 force constants in VASP, 4 runs (97 to 102 atoms): 479 to 1,398 s each on 16 vCPUs (AMD EPYC, Intel Xeon).", "r²SCAN+rVV10 elastic constants in VASP, 6 runs (97 to 102 atoms): 586 to 1,318 s each on 16 vCPUs (AMD EPYC, Intel Xeon).", "HSE06 levels in VASP, 4 runs (97 to 102 atoms): 90 to 137 s each on 16 vCPUs (AMD EPYC, Intel Xeon).", "r²SCAN optical spectrum in VASP, 4 runs (97 to 102 atoms): 376 to 514 s each on 16 vCPUs (AMD EPYC)."]}